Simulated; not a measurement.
{"material": "amorphous Si₁₉Ge₁₆Se₆₅", "family": "infrared chalcogenide glasses", "design": {"base": "Se", "second": "Si", "second_percent": 19, "third": "Ge", "third_percent": 16, "fourth": null, "fourth_percent": 0}, "nominal_atomic_percent": {"Ge": 16.0, "Se": 65.0, "Si": 19.0}, "method": "One cell of this glass, which learned potentials quenched from the melt and DFT then relaxed. One cell's values scatter about the glass's. The melts were cooled under a load, which was chosen to bring six trial glasses near their measured densities. So fast a quench leaves more disorder than a real glass has, and the composition may really crystallise or unmix. VASP then calculated the cells in r²SCAN+rVV10 at one k-point, without spin. A cell counts as relaxed if no force is over 0.15 eV/Å. A learned potential proposes how the ions follow a strain or a field, and directions in which it slides are pinned. That can leave one cell's modulus a fifth too high. The moduli are Voigt's averages, an upper bound. Neighbours are counted within 0.4 Å of the sum of their covalent radii but not across four-membered rings, and their means are over the atoms. The mean bond length averages each kind of bond's median. The formation energy is from the elements' crystals and molecules, whose runs had their own cutoff and k-meshes, with no correction. The electrons' responses are plain r²SCAN's. The spectrum is of independent electrons on a finer mesh, with the empty bands raised by HSE06's shift. Tauc's line is fitted where α is 100,000 to 400,000 per cm. The index is at 1550 nm, from that spectrum alone. The index leaves out the defects' absorption, below the Tauc gap or under 0.25 eV in r²SCAN. A nearly gapless cell's index can be a fifth from the others'.", "check_against_measurements": {"summary": "Against measurements on chalcogenide films and glasses, this method's mean error, and its root-mean-square error in a change, were: density 3% low and 4% (32 cases, and 1 with no value); Young's modulus 14% low and 20% (32 cases); index 7% high and 11% (18 cases); dielectric constant κ 4% high and 24% (8 cases, and 2 with no value); Tauc gap 22% low and 29% (27 cases). Over amorphous materials of all sorts, they were 1% high and 2% for 50 bond lengths, and 1% high and 13% for 53 coordination numbers. Between like materials the Tauc gap did no better than predicting no change. There were too few cases to judge dielectric constant κ. No formation energy or thermal conductivity was compared.", "properties": {"density": {"bar": "met", "least_change_taken_as_resolved": "10%"}, "Young's modulus": {"bar": "missed, with an error in a change of 20%, against a bar of 13% and 44% for predicting no change", "least_change_taken_as_resolved": "22%"}, "refractive index": {"bar": "missed, with an error in a change of 11%, against a bar of 3.5% and 22% for predicting no change", "least_change_taken_as_resolved": "13%"}, "mean bond length": {"bar": "missed, with an error in a change of 2.7% among films, against a bar of 2% and 22% for predicting no change", "least_change_taken_as_resolved": "4%"}, "mean coordination number": {"bar": "missed, with an error in a change of 13% (15% among films), against a bar of 10% and 69% for predicting no change", "least_change_taken_as_resolved": "17%"}}, "failed": {"Tauc gap, between like materials": "an error in a change of 29%, against a bar of 9% and 24% for predicting no change"}}, "atoms_in_the_cell": {"Ge": 16, "Se": 65, "Si": 19}, "density_g_per_cm3": 3.606, "youngs_modulus_gpa": 14.36, "mean_coordination": 2.68, "mean_bond_length_angstrom": 2.332, "formation_energy_ev_per_atom": -0.315, "static_dielectric_constant": 7.238, "refractive_index": 2.28, "tauc_gap_ev": 1.752, "bulk_modulus_gpa": 9.91, "shear_modulus_gpa": 5.705, "electronic_dielectric_constant": 5.085, "hse06_gap_between_levels_at_gamma_ev": 1.579, "failures": [], "structure_from_the_learned_potential": {"cubic_cell_side_angstrom": 14.596, "positions_angstrom": {"Ge": [[2.036, 13.411, 11.619], [3.798, 9.755, 12.681], [11.909, 4.768, 2.179], [0.825, 1.371, 8.455], [11.09, 9.985, 6.159], [14.482, 4.657, 0.246], [12.028, 12.594, 13.9], [12.968, 13.668, 3.033], [4.414, 9.384, 4.201], [8.871, 3.171, 2.021], [1.88, 6.495, 12.214], [2.412, 7.256, 2.342], [8.052, 8.891, 4.534], [0.68, 8.961, 4.569], [1.541, 10.337, 7.662], [13.256, 6.183, 10.342]], "Se": [[3.632, 3.945, 2.721], [4.519, 11.706, 11.518], [10.437, 13.803, 3.062], [3.055, 14.293, 13.8], [0.898, 11.618, 9.554], [6.067, 9.178, 5.845], [0.604, 4.959, 10.93], [8.286, 10.877, 3.249], [0.755, 6.81, 14.315], [11.342, 7.025, 2.691], [0.456, 11.025, 5.644], [9.728, 9.28, 11.612], [11.672, 0.149, 12.932], [7.637, 6.8, 3.426], [1.269, 14.054, 6.914], [12.449, 9.595, 8.048], [6.726, 14.331, 12.886], [13.44, 12.147, 1.111], [9.527, 8.22, 6.248], [14.343, 4.467, 2.731], [2.439, 10.43, 14.514], [3.87, 5.242, 12.454], [8.938, 1.267, 0.595], [1.257, 2.775, 14.559], [0.084, 0.635, 10.893], [7.408, 5.661, 11.704], [11.223, 5.848, 11.484], [10.701, 3.262, 3.523], [7.079, 3.327, 3.53], [5.461, 0.39, 1.981], [8.424, 8.516, 0.455], [3.538, 14.41, 9.822], [12.152, 4.465, 14.437], [11.169, 2.488, 10.213], [12.953, 5.728, 8.044], [5.868, 11.766, 0.442], [5.756, 8.459, 13.022], [8.948, 5.009, 0.483], [3.621, 3.657, 9.038], [12.094, 8.657, 14.143], [12.906, 1.113, 1.502], [4.891, 7.366, 9.445], [1.418, 0.98, 3.449], [13.505, 8.469, 10.862], [9.821, 11.783, 14.421], [7.334, 2.296, 9.966], [13.639, 7.361, 5.152], [3.741, 11.242, 7.577], [5.316, 5.261, 6.399], [9.744, 1.283, 7.211], [11.876, 10.333, 3.936], [3.635, 11.502, 3.493], [0.684, 9.025, 2.255], [2.788, 7.797, 4.984], [13.313, 1.874, 7.165], [13.209, 11.737, 12.008], [9.003, 4.917, 8.305], [11.807, 13.515, 9.189], [4.343, 1.683, 5.685], [10.031, 12.075, 6.407], [5.801, 3.145, 14.474], [1.709, 3.997, 5.819], [1.242, 8.008, 8.112], [4.85, 8.532, 1.98], [2.127, 8.717, 11.36]], "Si": [[11.679, 1.085, 8.449], [9.235, 6.857, 1.802], [2.752, 2.601, 4.343], [2.468, 12.978, 8.464], [5.245, 5.249, 8.67], [0.192, 2.138, 1.918], [4.126, 10.683, 1.405], [9.314, 2.726, 8.903], [4.863, 13.065, 13.386], [12.858, 13.852, 11.182], [10.059, 9.613, 13.864], [13.673, 7.773, 7.377], [7.232, 4.551, 9.69], [5.43, 2.684, 2.074], [5.402, 6.728, 11.585], [10.172, 11.875, 4.13], [6.698, 1.059, 0.148], [3.761, 3.624, 6.779], [11.578, 8.05, 12.008]]}}, "structure_relaxed_by_dft": {"cubic_cell_side_angstrom": 14.651, "positions_angstrom": {"Ge": [[1.95, 13.458, 11.658], [3.782, 9.821, 12.718], [11.945, 4.782, 2.156], [0.887, 1.346, 8.479], [11.115, 9.976, 6.129], [14.561, 4.789, 0.235], [12.056, 12.606, 13.915], [13.041, 13.722, 3.002], [4.365, 9.407, 4.175], [8.936, 3.138, 1.995], [1.918, 6.576, 12.272], [2.319, 7.273, 2.332], [8.038, 8.944, 4.502], [0.641, 8.964, 4.615], [1.51, 10.306, 7.716], [13.354, 6.181, 10.376]], "Se": [[3.734, 4.007, 2.758], [4.483, 11.781, 11.56], [10.495, 13.834, 3.045], [3.01, 14.417, 13.786], [0.924, 11.567, 9.637], [6.039, 9.217, 5.802], [0.678, 5.002, 10.999], [8.32, 10.927, 3.23], [0.729, 6.959, 14.335], [11.321, 7.01, 2.724], [0.413, 11.018, 5.709], [9.795, 9.255, 11.665], [11.597, 0.084, 12.917], [7.59, 6.85, 3.397], [1.214, 14.036, 6.983], [12.423, 9.512, 8.051], [6.707, 14.368, 12.948], [13.463, 12.167, 1.082], [9.517, 8.227, 6.194], [14.369, 4.587, 2.702], [2.359, 10.457, 14.529], [3.883, 5.312, 12.629], [8.969, 1.26, 0.526], [1.312, 2.915, 14.651], [0.037, 0.622, 10.938], [7.401, 5.704, 11.877], [11.328, 5.851, 11.534], [10.816, 3.159, 3.44], [7.167, 3.321, 3.531], [5.471, 0.407, 1.981], [8.472, 8.532, 0.456], [3.496, 14.415, 9.858], [12.225, 4.557, 14.469], [11.395, 2.547, 10.264], [13.084, 5.648, 8.084], [5.771, 11.849, 0.453], [5.749, 8.545, 13.099], [8.998, 5.0, 0.486], [3.693, 3.634, 9.098], [12.169, 8.662, 14.203], [13.083, 1.068, 1.366], [4.91, 7.342, 9.54], [1.378, 1.126, 3.521], [13.568, 8.481, 10.867], [9.866, 11.758, 14.483], [7.555, 2.357, 10.182], [13.648, 7.341, 5.155], [3.723, 11.205, 7.572], [5.463, 5.245, 6.515], [9.846, 1.458, 7.286], [11.94, 10.365, 3.921], [3.507, 11.503, 3.467], [0.609, 9.037, 2.292], [2.759, 7.799, 4.993], [13.446, 1.888, 7.155], [13.222, 11.761, 12.008], [9.111, 5.041, 8.52], [11.86, 13.614, 9.174], [4.307, 1.716, 5.739], [10.061, 12.077, 6.4], [5.845, 3.163, 14.542], [1.804, 4.167, 5.843], [1.215, 7.963, 8.118], [4.811, 8.578, 1.948], [2.155, 8.772, 11.346]], "Si": [[11.813, 1.147, 8.459], [9.227, 6.859, 1.805], [2.779, 2.709, 4.376], [2.463, 12.948, 8.496], [5.338, 5.224, 8.79], [0.197, 2.224, 1.913], [4.037, 10.712, 1.379], [9.484, 2.838, 9.042], [4.803, 13.142, 13.427], [12.867, 13.89, 11.197], [10.126, 9.603, 13.917], [13.699, 7.721, 7.386], [7.32, 4.597, 9.857], [5.492, 2.699, 2.095], [5.404, 6.773, 11.706], [10.228, 11.906, 4.118], [6.716, 1.059, 0.139], [3.821, 3.679, 6.84], [11.666, 8.055, 12.06]]}}, "run_times": ["melt and quench on a learned NEP in LAMMPS, and an anneal on PET-MAD-S 1.6, 6 runs (100 atoms): 1,213 to 1,280 s each on 4 vCPUs (AMD EPYC).", "r²SCAN+rVV10 relaxation in VASP, 6 runs (100 atoms): 277 to 1,746 s each on 16 vCPUs (AMD EPYC, Intel Xeon).", "r²SCAN response to a field in VASP, 4 runs (100 atoms): 1,897 to 3,543 s each on 16 vCPUs (AMD EPYC).", "r²SCAN+rVV10 force constants in VASP, 4 runs (100 atoms): 544 to 1,170 s each on 16 vCPUs (AMD EPYC).", "r²SCAN+rVV10 elastic constants in VASP, 5 runs (100 atoms): 729 to 1,521 s each on 16 vCPUs (AMD EPYC, Intel Xeon).", "HSE06 levels in VASP, 4 runs (100 atoms): 163 to 357 s each on 16 vCPUs (AMD EPYC).", "r²SCAN optical spectrum in VASP, 4 runs (100 atoms): 421 to 674 s each on 16 vCPUs (AMD EPYC).", "r²SCAN+rVV10 elastic constants in VASP, with no result: 874 s on 16 vCPUs (Intel Xeon)."]}